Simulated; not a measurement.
{"material": "amorphous Sc₀.₉Ti₀.₁O₁.₅₅ on GaN", "family": "amorphous insulators on GaN and silicon carbide", "design": {"channel": "GaN", "host": "Sc", "guest": "Ti", "share": 0.1, "nitrogen": 0}, "what": "one periodic stack of amorphous Sc₀.₉Ti₀.₁O₁.₅₅ and GaN(0001), with two interfaces", "formula": "Ga120Sc40Ti4H18N120O77", "method": "Quenched from the melt with the learned potential PET-MAD, and partly relaxed in r²SCAN with the channel's inner planes held. The barriers use this stack's line-up, HSE06 edges for the channel, and dielectric-dependent PBE0 edges for the vibrating glass. The channel is two mirrored halves, whose backs are capped with hydrogen and face each other across a gap.", "check_against_measurements": {"summary": "Barriers for holes were compared with 18 photoemission values from three groups, mostly of simple oxides on GaN. A change of insulator within one group's values was 0.63 eV off, against 1.03 eV for predicting no change, but among the metal oxides alone it was hardly better than predicting no change. Barriers for electrons failed the same check (1.6 eV off, no better than no change), and oxynitrides, the interface's own dipole and the other properties are unchecked.", "properties": {"barrier for holes": {"bar": "missed, with an error in a change of 0.63 eV, where 0.5 was allowed and predicting no change gives 1.03", "least_change_taken_as_resolved": "0.65 eV"}}, "failed": {"barrier for electrons": "an error in a change of 1.63 eV, against a bar of 0.50 and 1.60 for predicting no change"}}, "known_limit": "Against 12 measured cases on GaN and SiC, ten of this method's conduction edges were within about 0.8 eV, as often high as low. MgO's was about 3 eV too low, and that of an oxide of Al and Ti 1.5 eV too high. So a change in the barrier for electrons between insulators was no better than predicting none.", "caveats": ["By our own rule, a cell is partly crystallised if its cations' strongest Bragg peak is over half a perfect crystal's. Glassy ones have 0.15 to 0.4 of it, and some lie between.", "The hybrid's gaps of these glasses can miss those of real films by about 2 eV either way. Silica's is 9.9 eV against a measured 8.9 (Afanas'ev and Stesmans, 2000), and MgO's barriers on GaN are 2.3 eV for holes and 0.1 for electrons, against a measured 1.2 and 2.8 (Supardan and colleagues, 2019)."], "quench_ps": 14.1, "partly_crystallised": false, "strongest_bragg_peak_of_the_cations": 0.376, "barriers_ev": {"electrons": 1.869, "holes": 0.849}, "r2scan_gap_at_one_k_point_ev": 2.378, "largest_force_left_ev_angstrom": 0.104, "structure_from_learned_potential": {"lattice_angstrom": [[9.567, 5.524, 0.0], [-9.567, 5.524, 0.0], [0.0, 0.0, 47.091]], "sites_fractional": [["Ga", 0.0011, 0.4977, 0.5951], ["Ga", 0.1695, 0.8314, 0.5963], ["Ga", 0.0062, 0.0021, 0.5954], ["Ga", 0.1693, 0.3325, 0.5957], ["Ga", 0.3352, 0.6644, 0.5958], ["Ga", 0.3359, 0.1623, 0.5937], ["Ga", 0.5008, 0.4972, 0.5958], ["Ga", 0.6689, 0.8291, 0.5956], ["Ga", 0.5008, 0.9953, 0.5957], ["Ga", 0.6647, 0.3295, 0.5963], ["Ga", 0.8383, 0.666, 0.5951], ["Ga", 0.8332, 0.1631, 0.5961], ["N", 0.1682, 0.6645, 0.5822], ["N", 0.3348, 0.9941, 0.5816], ["N", 0.1701, 0.1674, 0.5816], ["N", 0.334, 0.4988, 0.5818], ["N", 0.5027, 0.8297, 0.5823], ["N", 0.5015, 0.3317, 0.5818], ["N", 0.6709, 0.6647, 0.5822], ["N", 0.8356, 0.9977, 0.5826], ["N", 0.6661, 0.1632, 0.5822], ["N", 0.8329, 0.4966, 0.5825], ["N", 0.0052, 0.8344, 0.5821], ["N", 0.0002, 0.3297, 0.5824], ["Ga", 0.1671, 0.6668, 0.5407], ["Ga", 0.3334, 0.9987, 0.5404], ["Ga", 0.1671, 0.1671, 0.5404], ["Ga", 0.3334, 0.5, 0.5407], ["Ga", 0.5003, 0.8329, 0.5407], ["Ga", 0.5007, 0.3337, 0.5406], ["Ga", 0.6672, 0.6665, 0.5408], ["Ga", 0.8335, 0.9998, 0.5409], ["Ga", 0.6665, 0.1663, 0.5409], ["Ga", 0.833, 0.4994, 0.5408], ["Ga", 0.0011, 0.8338, 0.5407], ["Ga", 0.0, 0.3326, 0.5408], ["N", 0.0, 0.5, 0.5271], ["N", 0.1667, 0.8333, 0.5271], ["N", 0.0, 0.0, 0.5271], ["N", 0.1667, 0.3333, 0.5271], ["N", 0.3333, 0.6667, 0.5271], ["N", 0.3333, 0.1667, 0.5271], ["N", 0.5, 0.5, 0.5271], ["N", 0.6667, 0.8333, 0.5271], ["N", 0.5, 0.0, 0.5271], ["N", 0.6667, 0.3333, 0.5271], ["N", 0.8333, 0.6667, 0.5271], ["N", 0.8333, 0.1667, 0.5271], ["Ga", 0.0, 0.5, 0.4855], ["Ga", 0.1667, 0.8333, 0.4855], ["Ga", 0.0, 0.0, 0.4855], ["Ga", 0.1667, 0.3333, 0.4855], ["Ga", 0.3333, 0.6667, 0.4855], ["Ga", 0.3333, 0.1667, 0.4855], ["Ga", 0.5, 0.5, 0.4855], ["Ga", 0.6667, 0.8333, 0.4855], ["Ga", 0.5, 0.0, 0.4855], ["Ga", 0.6667, 0.3333, 0.4855], ["Ga", 0.8333, 0.6667, 0.4855], ["Ga", 0.8333, 0.1667, 0.4855], ["N", 0.1667, 0.6667, 0.4719], ["N", 0.3333, 1.0, 0.4719], ["N", 0.1667, 0.1667, 0.4719], ["N", 0.3333, 0.5, 0.4719], ["N", 0.5, 0.8333, 0.4719], ["N", 0.5, 0.3333, 0.4719], ["N", 0.6667, 0.6667, 0.4719], ["N", 0.8333, 1.0, 0.4719], ["N", 0.6667, 0.1667, 0.4719], ["N", 0.8333, 0.5, 0.4719], ["N", 0.0, 0.8333, 0.4719], ["N", 1.0, 0.3333, 0.4719], ["Ga", 0.1667, 0.6667, 0.4304], ["Ga", 0.3333, 1.0, 0.4304], ["Ga", 0.1667, 0.1667, 0.4304], ["Ga", 0.3333, 0.5, 0.4304], ["Ga", 0.5, 0.8333, 0.4304], ["Ga", 0.5, 0.3333, 0.4304], ["Ga", 0.6667, 0.6667, 0.4304], ["Ga", 0.8333, 1.0, 0.4304], ["Ga", 0.6667, 0.1667, 0.4304], ["Ga", 0.8333, 0.5, 0.4304], ["Ga", 0.0, 0.8333, 0.4304], ["Ga", 1.0, 0.3333, 0.4304], ["N", 0.0, 0.5, 0.4168], ["N", 0.1667, 0.8333, 0.4168], ["N", 0.0, 0.0, 0.4168], ["N", 0.1667, 0.3333, 0.4168], ["N", 0.3333, 0.6667, 0.4168], ["N", 0.3333, 0.1667, 0.4168], ["N", 0.5, 0.5, 0.4168], ["N", 0.6667, 0.8333, 0.4168], ["N", 0.5, 0.0, 0.4168], ["N", 0.6667, 0.3333, 0.4168], ["N", 0.8333, 0.6667, 0.4168], ["N", 0.8333, 0.1667, 0.4168], ["Ga", 0.0, 0.5, 0.3752], ["Ga", 0.1667, 0.8333, 0.3752], ["Ga", 0.0, 0.0, 0.3752], ["Ga", 0.1667, 0.3333, 0.3752], ["Ga", 0.3333, 0.6667, 0.3752], ["Ga", 0.3333, 0.1667, 0.3752], ["Ga", 0.5, 0.5, 0.3752], ["Ga", 0.6667, 0.8333, 0.3752], ["Ga", 0.5, 0.0, 0.3752], ["Ga", 0.6667, 0.3333, 0.3752], ["Ga", 0.8333, 0.6667, 0.3752], ["Ga", 0.8333, 0.1667, 0.3752], ["N", 0.1667, 0.6667, 0.3616], ["N", 0.3333, 1.0, 0.3616], ["N", 0.1667, 0.1667, 0.3616], ["N", 0.3333, 0.5, 0.3616], ["N", 0.5, 0.8333, 0.3616], ["N", 0.5, 0.3333, 0.3616], ["N", 0.6667, 0.6667, 0.3616], ["N", 0.8333, 1.0, 0.3616], ["N", 0.6667, 0.1667, 0.3616], ["N", 0.8333, 0.5, 0.3616], ["N", 0.0, 0.8333, 0.3616], ["N", 1.0, 0.3333, 0.3616], ["H", 0.3333, 1.0, 0.34], ["H", 0.1667, 0.1667, 0.34], ["H", 0.3333, 0.5, 0.34], ["H", 0.5, 0.8333, 0.34], ["H", 0.6667, 0.6667, 0.34], ["H", 0.6667, 0.1667, 0.34], ["H", 0.8333, 0.5, 0.34], ["H", 0.0, 0.8333, 0.34], ["H", 1.0, 0.3333, 0.34], ["Ga", 0.9926, 0.5014, 0.9995], ["Ga", 0.1661, 0.8353, 0.0065], ["Ga", 0.0027, 0.0057, 0.9975], ["Ga", 0.1658, 0.3374, 0.0], ["Ga", 0.3367, 0.6719, 0.999], ["Ga", 0.3309, 0.1721, 0.0009], ["Ga", 0.4961, 0.5007, 0.0008], ["Ga", 0.6686, 0.838, 0.9997], ["Ga", 0.4999, 0.0024, 0.9984], ["Ga", 0.6611, 0.333, 0.9985], ["Ga", 0.8293, 0.6633, 0.9991], ["Ga", 0.8342, 0.1716, 0.0009], ["N", 0.1651, 0.667, 0.0128], ["N", 0.3332, 0.0032, 0.0135], ["N", 0.1637, 0.1695, 0.0138], ["N", 0.3309, 0.5037, 0.0141], ["N", 0.5019, 0.8385, 0.0133], ["N", 0.4985, 0.3355, 0.014], ["N", 0.6661, 0.6698, 0.0133], ["N", 0.836, 0.003, 0.0132], ["N", 0.6643, 0.1683, 0.0129], ["N", 0.8269, 0.4984, 0.0139], ["N", 0.9972, 0.8347, 0.0121], ["N", 0.0007, 0.3394, 0.0139], ["Ga", 0.1666, 0.6646, 0.0554], ["Ga", 0.3354, 0.0019, 0.0557], ["Ga", 0.1658, 0.167, 0.055], ["Ga", 0.333, 0.5002, 0.0551], ["Ga", 0.5007, 0.8342, 0.0547], ["Ga", 0.5007, 0.3341, 0.0552], ["Ga", 0.6664, 0.6671, 0.0548], ["Ga", 0.8339, 0.0003, 0.0547], ["Ga", 0.6664, 0.1672, 0.0546], ["Ga", 0.8321, 0.4992, 0.055], ["Ga", 0.9976, 0.8336, 0.0552], ["Ga", 0.0005, 0.3341, 0.0551], ["N", 0.0, 0.5, 0.0687], ["N", 0.1667, 0.8333, 0.0687], ["N", 0.0, 0.0, 0.0687], ["N", 0.1667, 0.3333, 0.0687], ["N", 0.3333, 0.6667, 0.0687], ["N", 0.3333, 0.1667, 0.0687], ["N", 0.5, 0.5, 0.0687], ["N", 0.6667, 0.8333, 0.0687], ["N", 0.5, 0.0, 0.0687], ["N", 0.6667, 0.3333, 0.0687], ["N", 0.8333, 0.6667, 0.0687], ["N", 0.8333, 0.1667, 0.0687], ["Ga", 0.0, 0.5, 0.1103], ["Ga", 0.1667, 0.8333, 0.1103], ["Ga", 0.0, 0.0, 0.1103], ["Ga", 0.1667, 0.3333, 0.1103], ["Ga", 0.3333, 0.6667, 0.1103], ["Ga", 0.3333, 0.1667, 0.1103], ["Ga", 0.5, 0.5, 0.1103], ["Ga", 0.6667, 0.8333, 0.1103], ["Ga", 0.5, 0.0, 0.1103], ["Ga", 0.6667, 0.3333, 0.1103], ["Ga", 0.8333, 0.6667, 0.1103], ["Ga", 0.8333, 0.1667, 0.1103], ["N", 0.1667, 0.6667, 0.1239], ["N", 0.3333, 1.0, 0.1239], ["N", 0.1667, 0.1667, 0.1239], ["N", 0.3333, 0.5, 0.1239], ["N", 0.5, 0.8333, 0.1239], ["N", 0.5, 0.3333, 0.1239], ["N", 0.6667, 0.6667, 0.1239], ["N", 0.8333, 1.0, 0.1239], ["N", 0.6667, 0.1667, 0.1239], ["N", 0.8333, 0.5, 0.1239], ["N", 0.0, 0.8333, 0.1239], ["N", 1.0, 0.3333, 0.1239], ["Ga", 0.1667, 0.6667, 0.1655], ["Ga", 0.3333, 1.0, 0.1655], ["Ga", 0.1667, 0.1667, 0.1655], ["Ga", 0.3333, 0.5, 0.1655], ["Ga", 0.5, 0.8333, 0.1655], ["Ga", 0.5, 0.3333, 0.1655], ["Ga", 0.6667, 0.6667, 0.1655], ["Ga", 0.8333, 1.0, 0.1655], ["Ga", 0.6667, 0.1667, 0.1655], ["Ga", 0.8333, 0.5, 0.1655], ["Ga", 0.0, 0.8333, 0.1655], ["Ga", 1.0, 0.3333, 0.1655], ["N", 0.0, 0.5, 0.1791], ["N", 0.1667, 0.8333, 0.1791], ["N", 0.0, 0.0, 0.1791], ["N", 0.1667, 0.3333, 0.1791], ["N", 0.3333, 0.6667, 0.1791], ["N", 0.3333, 0.1667, 0.1791], ["N", 0.5, 0.5, 0.1791], ["N", 0.6667, 0.8333, 0.1791], ["N", 0.5, 0.0, 0.1791], ["N", 0.6667, 0.3333, 0.1791], ["N", 0.8333, 0.6667, 0.1791], ["N", 0.8333, 0.1667, 0.1791], ["Ga", 0.0, 0.5, 0.2206], ["Ga", 0.1667, 0.8333, 0.2206], ["Ga", 0.0, 0.0, 0.2206], ["Ga", 0.1667, 0.3333, 0.2206], ["Ga", 0.3333, 0.6667, 0.2206], ["Ga", 0.3333, 0.1667, 0.2206], ["Ga", 0.5, 0.5, 0.2206], ["Ga", 0.6667, 0.8333, 0.2206], ["Ga", 0.5, 0.0, 0.2206], ["Ga", 0.6667, 0.3333, 0.2206], ["Ga", 0.8333, 0.6667, 0.2206], ["Ga", 0.8333, 0.1667, 0.2206], ["N", 0.1667, 0.6667, 0.2342], ["N", 0.3333, 1.0, 0.2342], ["N", 0.1667, 0.1667, 0.2342], ["N", 0.3333, 0.5, 0.2342], ["N", 0.5, 0.8333, 0.2342], ["N", 0.5, 0.3333, 0.2342], ["N", 0.6667, 0.6667, 0.2342], ["N", 0.8333, 1.0, 0.2342], ["N", 0.6667, 0.1667, 0.2342], ["N", 0.8333, 0.5, 0.2342], ["N", 0.0, 0.8333, 0.2342], ["N", 1.0, 0.3333, 0.2342], ["H", 0.3333, 1.0, 0.2559], ["H", 0.1667, 0.1667, 0.2559], ["H", 0.3333, 0.5, 0.2559], ["H", 0.5, 0.8333, 0.2559], ["H", 0.6667, 0.6667, 0.2559], ["H", 0.6667, 0.1667, 0.2559], ["H", 0.8333, 0.5, 0.2559], ["H", 0.0, 0.8333, 0.2559], ["H", 1.0, 0.3333, 0.2559], ["Sc", 0.3129, 0.3013, 0.7704], ["Sc", 0.2867, 0.6402, 0.7178], ["Sc", 0.1031, 0.337, 0.8837], ["O", 0.2884, 0.1136, 0.9068], ["O", 0.0159, 0.0214, 0.9581], ["Sc", 0.8077, 0.6296, 0.7116], ["Sc", 0.5053, 0.0046, 0.7153], ["O", 0.0967, 0.7529, 0.7904], ["Sc", 0.8654, 0.8624, 0.6557], ["O", 0.3073, 0.7991, 0.8502], ["O", 0.6578, 0.3106, 0.6355], ["O", 0.7871, 0.7793, 0.7355], ["O", 0.8476, 0.344, 0.755], ["O", 0.1761, 0.511, 0.8475], ["Sc", 0.0225, 0.3129, 0.8271], ["O", 0.962, 0.4947, 0.961], ["O", 0.5018, 0.5117, 0.6337], ["O", 0.3363, 0.6636, 0.6358], ["O", 0.3619, 0.9798, 0.6821], ["O", 0.0828, 0.1381, 0.6908], ["O", 0.4865, 0.0031, 0.9592], ["Sc", 0.9183, 0.4424, 0.717], ["O", 0.6239, 0.926, 0.7972], ["O", 0.0352, 0.4826, 0.7965], ["O", 0.675, 0.8269, 0.6358], ["O", 0.7898, 0.9375, 0.6866], ["O", 0.3304, 0.1386, 0.6322], ["O", 0.4871, 0.5131, 0.962], ["O", 0.1727, 0.2739, 0.849], ["Ti", 0.0964, 0.2867, 0.7114], ["O", 0.4658, 0.6633, 0.8575], ["Sc", 0.2039, 0.185, 0.6551], ["Sc", 0.4385, 0.4234, 0.706], ["O", 0.3923, 0.2684, 0.6802], ["Sc", 0.9677, 0.9789, 0.7229], ["O", 0.467, 0.6635, 0.7421], ["Sc", 0.3041, 0.6672, 0.881], ["Sc", 0.4623, 0.8159, 0.7701], ["O", 0.898, 0.1993, 0.7933], ["Sc", 0.4062, 0.9987, 0.8767], ["O", 0.5412, 0.1374, 0.7436], ["Sc", 0.3496, 0.4895, 0.829], ["O", 0.6731, 0.5459, 0.9103], ["O", 0.1757, 0.3334, 0.6354], ["O", 0.6274, 0.9525, 0.7401], ["Sc", 0.6414, 0.335, 0.7559], ["O", 0.4903, 0.8232, 0.6843], ["Sc", 0.9383, 0.5802, 0.7748], ["O", 0.3556, 0.6891, 0.9605], ["O", 0.1757, 0.8083, 0.6363], ["O", 0.4899, 0.9724, 0.6354], ["Sc", 0.5934, 0.585, 0.7688], ["O", 0.9973, 0.3534, 0.6852], ["O", 0.374, 0.8409, 0.9046], ["Sc", 0.822, 0.3218, 0.657], ["Sc", 0.9939, 0.3613, 0.9391], ["Sc", 0.516, 0.5365, 0.8861], ["O", 0.5036, 0.4091, 0.7463], ["Sc", 0.6381, 0.8019, 0.7159], ["O", 0.845, 0.3471, 0.9127], ["Sc", 0.8528, 0.0362, 0.9392], ["O", 0.114, 0.4661, 0.7348], ["O", 0.809, 0.6403, 0.9605], ["O", 0.4488, 0.4674, 0.7955], ["O", 0.9614, 0.7934, 0.6841], ["O", 0.1067, 0.9639, 0.7415], ["Sc", 0.4854, 0.1747, 0.6601], ["Sc", 0.4406, 0.1083, 0.8099], ["Sc", 0.2253, 0.9174, 0.7648], ["O", 0.0183, 0.1921, 0.9149], ["O", 0.1717, 0.3495, 0.9604], ["Sc", 0.7855, 0.4676, 0.9349], ["O", 0.1843, 0.6739, 0.6806], ["Sc", 0.6535, 0.6576, 0.9426], ["O", 0.8831, 0.5238, 0.6783], ["O", 0.3138, 0.5093, 0.6869], ["O", 0.636, 0.3203, 0.959], ["Sc", 0.5098, 0.8581, 0.9341], ["O", 0.3746, 0.9146, 0.7951], ["O", 0.0214, 0.0144, 0.6348], ["O", 0.7166, 0.4244, 0.7177], ["O", 0.3265, 0.1753, 0.9623], ["O", 0.9704, 0.6267, 0.7338], ["O", 0.8577, 0.1847, 0.9623], ["Ti", 0.0027, 0.6827, 0.6599], ["O", 0.2586, 0.3281, 0.7301], ["Sc", 0.1885, 0.1771, 0.9346], ["O", 0.8145, 0.1574, 0.6353], ["Sc", 0.2008, 0.6788, 0.8158], ["O", 0.4565, 0.4125, 0.8532], ["Sc", 0.1636, 0.4904, 0.6569], ["O", 0.6848, 0.8494, 0.9595], ["O", 0.8802, 0.6966, 0.634], ["Sc", 0.7063, 0.1144, 0.7753], ["Ti", 0.0224, 0.3429, 0.7693], ["O", 0.578, 0.0246, 0.8553], ["O", 0.6995, 0.0003, 0.9119], ["O", 0.7424, 0.5402, 0.7764], ["O", 0.6105, 0.6212, 0.6921], ["Sc", 0.3117, 0.2299, 0.8693], ["Sc", 0.468, 0.1543, 0.9377], ["O", 0.915, 0.2543, 0.8619], ["Sc", 0.3275, 0.5184, 0.9387], ["O", 0.3182, 0.3759, 0.9037], ["Sc", 0.7311, 0.1615, 0.887], ["O", 0.6534, 0.1482, 0.6813], ["O", 0.1684, 0.506, 0.9103], ["O", 0.1691, 0.346, 0.7897], ["O", 0.5548, 0.1589, 0.9006], ["O", 0.37, 0.6728, 0.8035], ["O", 0.0009, 0.4937, 0.6346], ["O", 0.3163, 0.1292, 0.7821], ["O", 0.9779, 0.1781, 0.7384], ["O", 0.4973, 0.6689, 0.9154], ["Sc", 0.4997, 0.645, 0.6578], ["O", 0.632, 0.2231, 0.795], ["Sc", 0.5093, 0.8496, 0.8329], ["Sc", 0.6722, 0.9966, 0.6599], ["Ti", 0.3321, 0.8352, 0.6601], ["O", 0.3555, 0.1021, 0.8478], ["O", 0.3298, 0.8243, 0.7382]]}, "structure_after_r2scan": {"lattice_angstrom": [[9.567, 5.524, 0.0], [-9.567, 5.524, 0.0], [0.0, 0.0, 47.091]], "sites_fractional": [["Ga", 0.9994, 0.4969, 0.5955], ["Ga", 0.168, 0.8304, 0.5965], ["Ga", 0.0045, 0.001, 0.5956], ["Ga", 0.168, 0.332, 0.596], ["Ga", 0.3335, 0.6634, 0.596], ["Ga", 0.3343, 0.1617, 0.594], ["Ga", 0.4995, 0.4967, 0.596], ["Ga", 0.667, 0.8283, 0.5958], ["Ga", 0.499, 0.9943, 0.596], ["Ga", 0.6629, 0.3286, 0.5966], ["Ga", 0.8367, 0.6655, 0.5952], ["Ga", 0.8315, 0.1625, 0.5964], ["N", 0.1667, 0.6637, 0.5824], ["N", 0.3334, 0.9935, 0.5818], ["N", 0.1687, 0.1667, 0.5818], ["N", 0.3327, 0.4981, 0.5819], ["N", 0.501, 0.8289, 0.5824], ["N", 0.5001, 0.3309, 0.582], ["N", 0.6697, 0.6643, 0.5822], ["N", 0.8341, 0.9971, 0.5828], ["N", 0.6646, 0.1624, 0.5824], ["N", 0.8316, 0.496, 0.5828], ["N", 0.0042, 0.8337, 0.5822], ["N", 0.9989, 0.3292, 0.5826], ["Ga", 0.1669, 0.6665, 0.5409], ["Ga", 0.3333, 0.9986, 0.5406], ["Ga", 0.1668, 0.1671, 0.5406], ["Ga", 0.3332, 0.4999, 0.5408], ["Ga", 0.5001, 0.8328, 0.5409], ["Ga", 0.5005, 0.3336, 0.5407], ["Ga", 0.6671, 0.6664, 0.5409], ["Ga", 0.8334, 0.9998, 0.5411], ["Ga", 0.6662, 0.1661, 0.541], ["Ga", 0.8327, 0.4992, 0.541], ["Ga", 0.0011, 0.8337, 0.5408], ["Ga", 0.9999, 0.3326, 0.541], ["N", 0.0, 0.5, 0.5271], ["N", 0.1667, 0.8333, 0.5271], ["N", 0.0, 0.0, 0.5271], ["N", 0.1667, 0.3333, 0.5271], ["N", 0.3333, 0.6667, 0.5271], ["N", 0.3333, 0.1667, 0.5271], ["N", 0.5, 0.5, 0.5271], ["N", 0.6667, 0.8333, 0.5271], ["N", 0.5, 0.0, 0.5271], ["N", 0.6667, 0.3333, 0.5271], ["N", 0.8333, 0.6667, 0.5271], ["N", 0.8333, 0.1667, 0.5271], ["Ga", 0.0, 0.5, 0.4855], ["Ga", 0.1667, 0.8333, 0.4855], ["Ga", 0.0, 0.0, 0.4855], ["Ga", 0.1667, 0.3333, 0.4855], ["Ga", 0.3333, 0.6667, 0.4855], ["Ga", 0.3333, 0.1667, 0.4855], ["Ga", 0.5, 0.5, 0.4855], ["Ga", 0.6667, 0.8333, 0.4855], ["Ga", 0.5, 0.0, 0.4855], ["Ga", 0.6667, 0.3333, 0.4855], ["Ga", 0.8333, 0.6667, 0.4855], ["Ga", 0.8333, 0.1667, 0.4855], ["N", 0.1667, 0.6667, 0.4719], ["N", 0.3333, 1.0, 0.4719], ["N", 0.1667, 0.1667, 0.4719], ["N", 0.3333, 0.5, 0.4719], ["N", 0.5, 0.8333, 0.4719], ["N", 0.5, 0.3333, 0.4719], ["N", 0.6667, 0.6667, 0.4719], ["N", 0.8333, 1.0, 0.4719], ["N", 0.6667, 0.1667, 0.4719], ["N", 0.8333, 0.5, 0.4719], ["N", 0.0, 0.8333, 0.4719], ["N", 1.0, 0.3333, 0.4719], ["Ga", 0.1667, 0.6667, 0.4304], ["Ga", 0.3333, 1.0, 0.4304], ["Ga", 0.1667, 0.1667, 0.4304], ["Ga", 0.3333, 0.5, 0.4304], ["Ga", 0.5, 0.8333, 0.4304], ["Ga", 0.5, 0.3333, 0.4304], ["Ga", 0.6667, 0.6667, 0.4304], ["Ga", 0.8333, 1.0, 0.4304], ["Ga", 0.6667, 0.1667, 0.4304], ["Ga", 0.8333, 0.5, 0.4304], ["Ga", 0.0, 0.8333, 0.4304], ["Ga", 1.0, 0.3333, 0.4304], ["N", 0.0, 0.5, 0.4168], ["N", 0.1667, 0.8333, 0.4168], ["N", 0.0, 0.0, 0.4168], ["N", 0.1667, 0.3333, 0.4168], ["N", 0.3333, 0.6667, 0.4168], ["N", 0.3333, 0.1667, 0.4168], ["N", 0.5, 0.5, 0.4168], ["N", 0.6667, 0.8333, 0.4168], ["N", 0.5, 0.0, 0.4168], ["N", 0.6667, 0.3333, 0.4168], ["N", 0.8333, 0.6667, 0.4168], ["N", 0.8333, 0.1667, 0.4168], ["Ga", 0.0, 0.5, 0.3752], ["Ga", 0.1667, 0.8333, 0.3752], ["Ga", 0.0, 0.0, 0.3752], ["Ga", 0.1667, 0.3333, 0.3752], ["Ga", 0.3333, 0.6667, 0.3752], ["Ga", 0.3333, 0.1667, 0.3752], ["Ga", 0.5, 0.5, 0.3752], ["Ga", 0.6667, 0.8333, 0.3752], ["Ga", 0.5, 0.0, 0.3752], ["Ga", 0.6667, 0.3333, 0.3752], ["Ga", 0.8333, 0.6667, 0.3752], ["Ga", 0.8333, 0.1667, 0.3752], ["N", 0.1667, 0.6667, 0.3616], ["N", 0.3333, 1.0, 0.3616], ["N", 0.1667, 0.1667, 0.3616], ["N", 0.3333, 0.5, 0.3616], ["N", 0.5, 0.8333, 0.3616], ["N", 0.5, 0.3333, 0.3616], ["N", 0.6667, 0.6667, 0.3616], ["N", 0.8333, 1.0, 0.3616], ["N", 0.6667, 0.1667, 0.3616], ["N", 0.8333, 0.5, 0.3616], ["N", 0.0, 0.8333, 0.3616], ["N", 1.0, 0.3333, 0.3616], ["H", 0.3333, 1.0, 0.34], ["H", 0.1667, 0.1667, 0.34], ["H", 0.3333, 0.5, 0.34], ["H", 0.5, 0.8333, 0.34], ["H", 0.6667, 0.6667, 0.34], ["H", 0.6667, 0.1667, 0.34], ["H", 0.8333, 0.5, 0.34], ["H", 0.0, 0.8333, 0.34], ["H", 1.0, 0.3333, 0.34], ["Ga", 0.9937, 0.5018, 0.9996], ["Ga", 0.1673, 0.836, 0.0063], ["Ga", 0.0035, 0.0061, 0.9976], ["Ga", 0.1669, 0.3378, 0.0], ["Ga", 0.3379, 0.6722, 0.9991], ["Ga", 0.3319, 0.1724, 0.0008], ["Ga", 0.497, 0.501, 0.0009], ["Ga", 0.6699, 0.8385, 0.9998], ["Ga", 0.501, 0.0027, 0.9986], ["Ga", 0.6625, 0.3336, 0.9987], ["Ga", 0.8306, 0.6638, 0.9992], ["Ga", 0.8352, 0.1718, 0.0009], ["N", 0.1663, 0.6678, 0.0129], ["N", 0.3343, 0.0037, 0.0136], ["N", 0.1649, 0.1699, 0.0138], ["N", 0.332, 0.5041, 0.0142], ["N", 0.5031, 0.8389, 0.0134], ["N", 0.4996, 0.3359, 0.0141], ["N", 0.6672, 0.6702, 0.0134], ["N", 0.837, 0.0037, 0.0133], ["N", 0.6657, 0.1689, 0.0131], ["N", 0.8282, 0.4989, 0.014], ["N", 0.9984, 0.8353, 0.0123], ["N", 0.0016, 0.3397, 0.0139], ["Ga", 0.1667, 0.6647, 0.0553], ["Ga", 0.3355, 0.0021, 0.0556], ["Ga", 0.1659, 0.1672, 0.0549], ["Ga", 0.333, 0.5002, 0.0551], ["Ga", 0.5009, 0.8343, 0.0547], ["Ga", 0.5008, 0.3342, 0.0551], ["Ga", 0.6665, 0.6672, 0.0548], ["Ga", 0.8339, 0.0004, 0.0547], ["Ga", 0.6666, 0.1673, 0.0546], ["Ga", 0.832, 0.4992, 0.0549], ["Ga", 0.9977, 0.8337, 0.0551], ["Ga", 0.0006, 0.3341, 0.055], ["N", 0.0, 0.5, 0.0687], ["N", 0.1667, 0.8333, 0.0687], ["N", 0.0, 0.0, 0.0687], ["N", 0.1667, 0.3333, 0.0687], ["N", 0.3333, 0.6667, 0.0687], ["N", 0.3333, 0.1667, 0.0687], ["N", 0.5, 0.5, 0.0687], ["N", 0.6667, 0.8333, 0.0687], ["N", 0.5, 0.0, 0.0687], ["N", 0.6667, 0.3333, 0.0687], ["N", 0.8333, 0.6667, 0.0687], ["N", 0.8333, 0.1667, 0.0687], ["Ga", 0.0, 0.5, 0.1103], ["Ga", 0.1667, 0.8333, 0.1103], ["Ga", 0.0, 0.0, 0.1103], ["Ga", 0.1667, 0.3333, 0.1103], ["Ga", 0.3333, 0.6667, 0.1103], ["Ga", 0.3333, 0.1667, 0.1103], ["Ga", 0.5, 0.5, 0.1103], ["Ga", 0.6667, 0.8333, 0.1103], ["Ga", 0.5, 0.0, 0.1103], ["Ga", 0.6667, 0.3333, 0.1103], ["Ga", 0.8333, 0.6667, 0.1103], ["Ga", 0.8333, 0.1667, 0.1103], ["N", 0.1667, 0.6667, 0.1239], ["N", 0.3333, 1.0, 0.1239], ["N", 0.1667, 0.1667, 0.1239], ["N", 0.3333, 0.5, 0.1239], ["N", 0.5, 0.8333, 0.1239], ["N", 0.5, 0.3333, 0.1239], ["N", 0.6667, 0.6667, 0.1239], ["N", 0.8333, 1.0, 0.1239], ["N", 0.6667, 0.1667, 0.1239], ["N", 0.8333, 0.5, 0.1239], ["N", 0.0, 0.8333, 0.1239], ["N", 1.0, 0.3333, 0.1239], ["Ga", 0.1667, 0.6667, 0.1655], ["Ga", 0.3333, 1.0, 0.1655], ["Ga", 0.1667, 0.1667, 0.1655], ["Ga", 0.3333, 0.5, 0.1655], ["Ga", 0.5, 0.8333, 0.1655], ["Ga", 0.5, 0.3333, 0.1655], ["Ga", 0.6667, 0.6667, 0.1655], ["Ga", 0.8333, 1.0, 0.1655], ["Ga", 0.6667, 0.1667, 0.1655], ["Ga", 0.8333, 0.5, 0.1655], ["Ga", 0.0, 0.8333, 0.1655], ["Ga", 1.0, 0.3333, 0.1655], ["N", 0.0, 0.5, 0.1791], ["N", 0.1667, 0.8333, 0.1791], ["N", 0.0, 0.0, 0.1791], ["N", 0.1667, 0.3333, 0.1791], ["N", 0.3333, 0.6667, 0.1791], ["N", 0.3333, 0.1667, 0.1791], ["N", 0.5, 0.5, 0.1791], ["N", 0.6667, 0.8333, 0.1791], ["N", 0.5, 0.0, 0.1791], ["N", 0.6667, 0.3333, 0.1791], ["N", 0.8333, 0.6667, 0.1791], ["N", 0.8333, 0.1667, 0.1791], ["Ga", 0.0, 0.5, 0.2206], ["Ga", 0.1667, 0.8333, 0.2206], ["Ga", 0.0, 0.0, 0.2206], ["Ga", 0.1667, 0.3333, 0.2206], ["Ga", 0.3333, 0.6667, 0.2206], ["Ga", 0.3333, 0.1667, 0.2206], ["Ga", 0.5, 0.5, 0.2206], ["Ga", 0.6667, 0.8333, 0.2206], ["Ga", 0.5, 0.0, 0.2206], ["Ga", 0.6667, 0.3333, 0.2206], ["Ga", 0.8333, 0.6667, 0.2206], ["Ga", 0.8333, 0.1667, 0.2206], ["N", 0.1667, 0.6667, 0.2342], ["N", 0.3333, 1.0, 0.2342], ["N", 0.1667, 0.1667, 0.2342], ["N", 0.3333, 0.5, 0.2342], ["N", 0.5, 0.8333, 0.2342], ["N", 0.5, 0.3333, 0.2342], ["N", 0.6667, 0.6667, 0.2342], ["N", 0.8333, 1.0, 0.2342], ["N", 0.6667, 0.1667, 0.2342], ["N", 0.8333, 0.5, 0.2342], ["N", 0.0, 0.8333, 0.2342], ["N", 1.0, 0.3333, 0.2342], ["H", 0.3333, 1.0, 0.2559], ["H", 0.1667, 0.1667, 0.2559], ["H", 0.3333, 0.5, 0.2559], ["H", 0.5, 0.8333, 0.2559], ["H", 0.6667, 0.6667, 0.2559], ["H", 0.6667, 0.1667, 0.2559], ["H", 0.8333, 0.5, 0.2559], ["H", 0.0, 0.8333, 0.2559], ["H", 1.0, 0.3333, 0.2559], ["Sc", 0.307, 0.2993, 0.7706], ["Sc", 0.2807, 0.6377, 0.718], ["Sc", 0.1003, 0.3356, 0.8835], ["O", 0.2866, 0.1113, 0.9067], ["O", 0.0161, 0.0211, 0.9585], ["Sc", 0.7994, 0.624, 0.7112], ["Sc", 0.4998, 0.0004, 0.7154], ["O", 0.0909, 0.7512, 0.7906], ["Sc", 0.8596, 0.8609, 0.6558], ["O", 0.3042, 0.8006, 0.8506], ["O", 0.6526, 0.3083, 0.6357], ["O", 0.7787, 0.7737, 0.7356], ["O", 0.8447, 0.3477, 0.7559], ["O", 0.1722, 0.5112, 0.848], ["Sc", 0.0206, 0.3125, 0.827], ["O", 0.9632, 0.4942, 0.9613], ["O", 0.498, 0.51, 0.6338], ["O", 0.3309, 0.6612, 0.636], ["O", 0.3565, 0.9773, 0.6822], ["O", 0.0754, 0.134, 0.6912], ["O", 0.4885, 0.0027, 0.9596], ["Sc", 0.9132, 0.4417, 0.7173], ["O", 0.6181, 0.9243, 0.7975], ["O", 0.0341, 0.4835, 0.7968], ["O", 0.6699, 0.8253, 0.6359], ["O", 0.7819, 0.9331, 0.6867], ["O", 0.3257, 0.1384, 0.6324], ["O", 0.4879, 0.512, 0.9624], ["O", 0.1729, 0.2762, 0.8494], ["Ti", 0.0848, 0.2796, 0.7122], ["O", 0.461, 0.6629, 0.8583], ["Sc", 0.1968, 0.1817, 0.6554], ["Sc", 0.4286, 0.4208, 0.7064], ["O", 0.3841, 0.2651, 0.6806], ["Sc", 0.9613, 0.9718, 0.7226], ["O", 0.4599, 0.6597, 0.7423], ["Sc", 0.298, 0.6661, 0.8809], ["Sc", 0.4565, 0.8126, 0.7704], ["O", 0.8929, 0.2003, 0.7938], ["Sc", 0.4022, 0.9977, 0.8773], ["O", 0.5396, 0.1333, 0.7442], ["Sc", 0.3473, 0.4904, 0.8292], ["O", 0.6733, 0.5454, 0.9107], ["O", 0.1712, 0.3319, 0.6356], ["O", 0.6206, 0.9473, 0.7404], ["Sc", 0.6356, 0.332, 0.7562], ["O", 0.4847, 0.8215, 0.6845], ["Sc", 0.9314, 0.5773, 0.7751], ["O", 0.3564, 0.6879, 0.9607], ["O", 0.1704, 0.8064, 0.6364], ["O", 0.4848, 0.9701, 0.6355], ["Sc", 0.5878, 0.5825, 0.7684], ["O", 0.9918, 0.3512, 0.6857], ["O", 0.3714, 0.8384, 0.9052], ["Sc", 0.815, 0.3182, 0.6575], ["Sc", 0.9946, 0.3604, 0.9391], ["Sc", 0.5163, 0.5381, 0.8863], ["O", 0.4971, 0.4056, 0.7463], ["Sc", 0.6315, 0.7983, 0.7161], ["O", 0.8457, 0.3472, 0.913], ["Sc", 0.8532, 0.0354, 0.9391], ["O", 0.1083, 0.4633, 0.7351], ["O", 0.8097, 0.6399, 0.9608], ["O", 0.4437, 0.4663, 0.7955], ["O", 0.9542, 0.7923, 0.6844], ["O", 0.1005, 0.9605, 0.7418], ["Sc", 0.4787, 0.173, 0.6604], ["Sc", 0.4349, 0.1051, 0.8099], ["Sc", 0.2197, 0.9145, 0.7648], ["O", 0.0187, 0.1917, 0.9153], ["O", 0.1728, 0.3497, 0.9607], ["Sc", 0.7875, 0.4687, 0.9351], ["O", 0.1806, 0.6719, 0.681], ["Sc", 0.6538, 0.6568, 0.9428], ["O", 0.8795, 0.5243, 0.6787], ["O", 0.3111, 0.5104, 0.6868], ["O", 0.638, 0.3207, 0.9594], ["Sc", 0.5096, 0.8567, 0.934], ["O", 0.3671, 0.9097, 0.7955], ["O", 0.0165, 0.0125, 0.635], ["O", 0.7122, 0.4188, 0.7177], ["O", 0.3269, 0.1735, 0.9624], ["O", 0.963, 0.625, 0.7341], ["O", 0.8579, 0.1833, 0.9624], ["Ti", 0.9974, 0.6821, 0.6599], ["O", 0.2497, 0.3245, 0.7304], ["Sc", 0.189, 0.1755, 0.9345], ["O", 0.8094, 0.1557, 0.6355], ["Sc", 0.1982, 0.6823, 0.816], ["O", 0.4563, 0.415, 0.8534], ["Sc", 0.1575, 0.4873, 0.6575], ["O", 0.6864, 0.8492, 0.9599], ["O", 0.8743, 0.695, 0.6342], ["Sc", 0.701, 0.1108, 0.775], ["Ti", 0.0179, 0.3445, 0.77], ["O", 0.575, 0.0217, 0.8564], ["O", 0.6987, 0.0, 0.9123], ["O", 0.7356, 0.5369, 0.7765], ["O", 0.6029, 0.6168, 0.6925], ["Sc", 0.3125, 0.2319, 0.8695], ["Sc", 0.4707, 0.1545, 0.9383], ["O", 0.9135, 0.2512, 0.8623], ["Sc", 0.3281, 0.5168, 0.9386], ["O", 0.3211, 0.3757, 0.9044], ["Sc", 0.7279, 0.1593, 0.8869], ["O", 0.6481, 0.146, 0.6814], ["O", 0.1683, 0.504, 0.9107], ["O", 0.1631, 0.3423, 0.7904], ["O", 0.5533, 0.1582, 0.9011], ["O", 0.367, 0.6722, 0.8044], ["O", 0.9956, 0.4919, 0.6349], ["O", 0.3117, 0.1269, 0.7821], ["O", 0.9674, 0.1712, 0.739], ["O", 0.5001, 0.6689, 0.9162], ["Sc", 0.4936, 0.6415, 0.6581], ["O", 0.6261, 0.2187, 0.7951], ["Sc", 0.5062, 0.8486, 0.8334], ["Sc", 0.6658, 0.9938, 0.66], ["Ti", 0.3267, 0.8319, 0.6603], ["O", 0.3554, 0.1031, 0.8483], ["O", 0.3244, 0.8221, 0.7387]]}, "definitions": "The barrier for holes is the channel's valence edge less the insulator's, and that for electrons is the insulator's conduction edge less the channel's. By our own rule, the glass's valence edge passes over one filled level for every 20 anions, which in oxides usually puts it 0.2 to 0.7 eV under the highest, and with nitrogen can put it further. Its conduction edge passes over up to as many empty levels that are spread over fewer than ten atoms.", "run_times": ["r²SCAN and HSE06 on the channel's crystal (4 atoms): 11 s on 16 vCPUs (Intel Xeon).", "melt, quench and vibrations of the glass with PET-MAD, 6 runs (107 atoms): 843 to 2,579 s each on 4 vCPUs (AMD EPYC, Intel Xeon).", "r²SCAN relaxation of the glass in the DFT code, 6 runs (107 atoms): 112 to 382 s each on 16 vCPUs (AMD EPYC, Intel Xeon).", "levels of the glass in the DFT code, once with HSE06 and twice with dielectric-dependent PBE0, 6 runs (107 atoms): 259 to 452 s each on 16 vCPUs (AMD EPYC, Intel Xeon).", "melt and quench of the insulator on the channel with PET-MAD, 10 runs (289 atoms): 601 to 1,512 s each on 16 vCPUs (AMD EPYC, Intel Xeon).", "r²SCAN relaxation of the stack in the DFT code, 10 runs (379 atoms): 376 to 1,057 s each on 16 vCPUs (AMD EPYC, Intel Xeon)."]}